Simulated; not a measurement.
{"formula": "Li5Mn3Fe2O10", "space_group": "P-1", "property": "band gap", "method": {"name": "HSE06, without phonons or spin–orbit coupling", "program": "dft", "known_error": "In our tests on 44 magnetic insulators of 3d metals, HSE06 missed the measured gap, mostly an edge of absorption, by 0.7 eV on average, and was usually too wide."}, "notes": ["Whether the gap is direct is judged in the zone of the magnetic cell, which is twice as large as the crystal's primitive cell and folds its bands.", "Excitations within a partly filled d shell can absorb light far below this gap.", "The remaining notes are on the crystal's structure and ground state.", "r²SCAN+U can choose the wrong magnetic order, or give one to a crystal that really has none."], "values": {"band_gap_eV": 2.92, "gap_type": "direct", "least_direct_gap_eV": 2.92, "sizes_of_the_largest_moments_within_atomic_spheres_μB": {"Fe": 3.93, "Mn": 3.4, "O": 0.1}}, "structure": {"cell": {"a": 5.142, "b": 5.168, "c": 7.71, "alpha": 103.97, "beta": 108.31, "gamma": 99.27}, "sites": [["Li", "1a", 0, 0, 0], ["Li", "2i", 0.2208, 0.1028, 0.7194], ["Li", "2i", 0.4251, 0.7107, 0.9164], ["Mn", "1g", 0, 0.5, 0.5], ["Mn", "2i", 0.3947, 0.1966, 0.395], ["Fe", "2i", 0.1989, 0.6037, 0.1863], ["O", "2i", 0.0321, 0.2672, 0.2723], ["O", "2i", 0.1887, 0.3634, 0.9483], ["O", "2i", 0.2181, 0.8203, 0.4635], ["O", "2i", 0.3868, 0.9575, 0.1637], ["O", "2i", 0.4104, 0.4229, 0.6424]], "relaxed_in": "r²SCAN+U (U = 1.7 eV on Mn and 2.5 eV on Fe)", "starting_structure": "a calculated one from the Materials Project"}, "ground_state": {"method": "r²SCAN+U", "program": "dft", "energy_above_hull_meV_per_atom": 38, "band_gap_eV": 1.54, "magnetic_order": "antiferromagnetic"}, "run_times": {"this_property": ["HSE06 single point with band energies (40 atoms, 18 k-points, bands at 7 k-points, spin-polarised): 54 s on 16 vCPUs (AMD EPYC)."]}}